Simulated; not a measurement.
{"formula": "C2H6OS", "space_group": "P2_1/c", "property": "orbital make-up of the electronic states", "method": {"name": "r²SCAN+rVV10, with Löwdin's projections of the states", "program": "our DFT code", "known_error": "In our tests on 61 crystals, our DFT code and VASP agreed within 0.05 eV on a centre and 1 point on a share nine times in ten, but another choice of orbitals often changes a share by 10 to 60% of itself, and typically moves a centre by 0.1 eV, or by 0.3 for an early metal's d and 0.7 for a metal's p."}, "notes": ["Our DFT code projects the states on free atoms' orbitals, made orthogonal by Löwdin's method, and our own script averages over energy, so counts and shares are approximate.", "A shell's centre is the mean energy of the middle 80% of its filled states, over all its element's atoms, and its marks are the means around their 10% and 90% points. Its count includes its share of the bonds, so a formally empty shell has one too.", "What a shell has below the lowest energy that is counted, as in the 2s bands of N, O and F, is left out, so its count can be short.", "Energies are from the valence-band top, and states are counted down to −12 eV. A shell may have gaps between its marks, so its centre is a mean and needn't be a level. Weight in a distant band can pull a mark far out, and the centre too.", "The shares of the highest filled and the lowest empty state are means over any states that are degenerate with them. Those within 0.3 eV can differ, since a flatter band nearby can outweigh that state.", "The rest of the states lies in shells that aren't named, such as most elements' outer s, or in no orbital, as between the atoms.", "The remaining notes are on the crystal's structure and ground state.", "In a crystal of molecules, the gap in r²SCAN+rVV10 was typically 35 to 45% narrower than by G₀W₀ in our tests."], "values": {"filled_shells": {"C 2p": {"electrons_per_atom": 3.4, "centre_eV": -5.13, "lower_mark_eV": -7.1, "upper_mark_eV": -2.6}, "H 1s": {"electrons_per_atom": 0.6, "centre_eV": -5.33, "lower_mark_eV": -8.5, "upper_mark_eV": -3.4}, "O 2p": {"electrons_per_atom": 4.9, "centre_eV": -2.72, "lower_mark_eV": -6.3, "upper_mark_eV": -0.2}, "S 3p": {"electrons_per_atom": 2.7, "centre_eV": -4.49, "lower_mark_eV": -6.5, "upper_mark_eV": -0.3}}, "shares_within_0.3_eV_of_the_valence_band_top_percent": {"O 2p": 51, "S 3p": 24, "C 2p": 11, "H 1s": 3, "the rest": 11}, "shares_within_0.3_eV_of_the_conduction_band_bottom_percent": {"S 3p": 40, "H 1s": 15, "C 2p": 13, "O 2p": 7, "the rest": 26}, "shares_of_the_highest_filled_state_percent": {"O 2p": 53, "S 3p": 23, "C 2p": 11, "H 1s": 3, "the rest": 9}, "shares_of_the_lowest_empty_state_percent": {"S 3p": 40, "H 1s": 16, "C 2p": 13, "O 2p": 6, "the rest": 25}}, "structure": {"cell": {"a": 5.199, "b": 6.662, "c": 10.977, "beta": 94.75}, "sites": [["C", "4e", 0.1812, 0.069, 0.3728], ["C", "4e", 0.2082, 0.669, 0.4088], ["H", "4e", 0.0026, 0.17, 0.0993], ["H", "4e", 0.0281, 0.5505, 0.1347], ["H", "4e", 0.2354, 0.1972, 0.3187], ["H", "4e", 0.2591, 0.0811, 0.4681], ["H", "4e", 0.2807, 0.5244, 0.3804], ["H", "4e", 0.2841, 0.707, 0.5017], ["O", "4e", 0.394, 0.1305, 0.6684], ["S", "4e", 0.3168, 0.6464, 0.8051]], "relaxed_in": "r²SCAN+rVV10", "starting_structure": "a measured one, of the deuterated compound, from the Crystallography Open Database"}, "ground_state": {"method": "r²SCAN+rVV10", "program": "our DFT code", "energy_above_hull_meV_per_atom": 153, "magnetic_order": "none"}, "run_times": {"this_property": ["Our DFT code, r²SCAN+rVV10 single point with density of states (40 atoms, 60 k-points, 495-point k-mesh for the density of states): 35 s on 16 vCPUs (AMD EPYC)."]}}